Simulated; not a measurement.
{"formula": "FeU2S5", "space_group": "C2/c", "property": "phonon spectrum", "method": {"name": "harmonic phonons by finite displacements in r²SCAN", "program": "The DFT code for the forces and phonopy 4.13 for the interpolation, with our own scripts for the force constants and sums", "known_error": "In our tests of r²SCAN on magnetic insulators, mostly with a U, the highest optical frequency at Γ, without any longitudinal shift, was typically 1% from the measured one and at worst 35% (17 crystals), and the entropy, which lacks the spins' part, up to 22% too low (4)."}, "notes": ["The force constants are from frozen waves at 6 distinct wavevectors, on a superlattice that is at least 12 Å across.", "The optical frequencies at Γ are without the shift of the longitudinal modes.", "The sums over the modes are given whether or not the crystal survives to each temperature, and leave out anharmonicity, thermal expansion and the spins' part.", "An instability between the calculated wavevectors could be missed, as could a weak one to a uniform strain.", "The Debye temperature is that of a Debye spectrum with the same mean frequency, and can lie far from the usual one, which rests on the sound waves.", "The dispersion's lines are in the reciprocal axes of the conventional cell, and run from Γ up to the wave that doubles the primitive cell. A point with * is interpolated, which is least sure for the lowest branches, and can make a real mode imaginary. At ζ = 0 the longitudinal modes have their shift for that direction.", "Wavevectors q are in the reciprocal axes of the conventional cell.", "The vibrations are calculated without spin–orbit coupling, which can shift them with such heavy atoms.", "The remaining notes are on the crystal's structure and ground state.", "A partly filled 5f shell has several states in r²SCAN, and a calculation can end in one that is up to 0.1 eV per atom above the lowest, with another gap and another ranking of the magnetic orders.", "The ground state's moments on uranium are the spins alone, without the orbital moments that spin–orbit coupling brings. The real moments on uranium, and their order, may be quite different, or they may vanish.", "r²SCAN puts the filled 5f levels of uranium too high and the empty ones too low, so the real gap may be much wider than r²SCAN's.", "With spin–orbit coupling a gap in r²SCAN is usually too narrow, so it needn't be nearer the real one than the gap without.", "r²SCAN can choose the wrong magnetic order, or give one to a crystal that really has none."], "values": {"has_imaginary_modes": false, "highest_frequency_cm-1": 341, "optical_frequencies_at_gamma_cm-1": [62, 75, 78, 78, 80, 91, 91, 94, 100, 103, 107, 116, 119, 143, 154, 164, 168, 172, 172, 182, 187, 187, 203, 207, 209, 217, 222, 223, 232, 235, 237, 240, 243, 258, 261, 270, 270, 277, 284, 285, 297, 300, 315, 316, 333], "highest_longitudinal_frequency_at_gamma_cm-1": 339, "frequencies_at_zone_boundary_cm-1": {"q = (1, 0, 0)": [45, 50, 53, 60, 72, 74, 74, 78, 79, 84, 95, 104, 109, 114, 122, 122, 143, 156, 165, 174, 175, 175, 176, 186, 196, 207, 208, 209, 216, 217, 223, 225, 232, 237, 246, 259, 261, 267, 270, 271, 272, 280, 287, 305, 308, 314, 323, 326], "q = (1/2, 1/2, 1/2)": [50, 53, 55, 63, 65, 67, 75, 78, 81, 93, 94, 102, 104, 114, 117, 122, 142, 147, 162, 171, 172, 176, 178, 191, 194, 203, 208, 210, 211, 225, 232, 232, 240, 243, 245, 257, 260, 261, 264, 264, 271, 274, 282, 288, 317, 320, 322, 332], "q = (1/2, 1/2, 0)": [51, 53, 56, 59, 61, 66, 76, 78, 88, 90, 97, 103, 112, 118, 123, 124, 129, 133, 163, 169, 178, 178, 190, 190, 196, 204, 211, 211, 215, 217, 219, 228, 233, 236, 244, 250, 259, 260, 271, 275, 281, 284, 290, 292, 300, 307, 335, 341], "q = (0, 0, 1/2)": [53, 53, 57, 57, 76, 76, 81, 81, 85, 85, 99, 99, 111, 111, 122, 122, 129, 129, 167, 167, 175, 175, 184, 184, 193, 193, 213, 213, 220, 220, 228, 228, 243, 243, 250, 250, 259, 259, 271, 271, 280, 280, 289, 289, 311, 311, 329, 329], "q = (1, 0, 1/2)": [55, 55, 61, 61, 67, 67, 75, 75, 91, 91, 102, 102, 120, 120, 124, 124, 129, 129, 160, 160, 171, 171, 181, 181, 201, 201, 209, 209, 218, 218, 229, 229, 241, 241, 251, 251, 256, 256, 269, 269, 277, 277, 300, 300, 318, 318, 322, 322]}, "dispersion_cm-1": {"(ζ, 0, 0)": {"ζ = 0": [0, 0, 0, 62, 75, 78, 79, 80, 91, 91, 94, 101, 107, 111, 116, 119, 143, 156, 164, 168, 172, 172, 187, 187, 203, 207, 209, 217, 222, 223, 228, 235, 237, 237, 243, 250, 258, 270, 270, 277, 283, 284, 288, 297, 300, 315, 316, 333], "ζ = 1/2*": [26, 30, 47, 59, 72, 73, 79, 79, 82, 87, 101, 102, 109, 109, 119, 120, 143, 156, 167, 169, 173, 173, 182, 186, 202, 205, 208, 212, 219, 220, 223, 230, 231, 243, 245, 259, 261, 265, 268, 270, 279, 284, 285, 302, 304, 315, 318, 331], "ζ = 1": [45, 50, 53, 60, 72, 74, 74, 78, 79, 84, 95, 104, 109, 114, 122, 122, 143, 156, 165, 174, 175, 175, 176, 186, 196, 207, 208, 209, 216, 217, 223, 225, 232, 237, 246, 259, 261, 267, 270, 271, 272, 280, 287, 305, 308, 314, 323, 326]}, "(0, ζ, 0)": {"ζ = 0": [0, 0, 0, 62, 75, 78, 78, 80, 91, 93, 94, 100, 103, 107, 116, 119, 151, 154, 164, 168, 172, 182, 183, 187, 187, 203, 209, 217, 219, 222, 225, 232, 237, 240, 240, 258, 261, 267, 270, 270, 280, 284, 285, 297, 300, 316, 333, 339], "ζ = 1/2*": [51, 52, 55, 57, 63, 71, 73, 78, 86, 87, 99, 104, 113, 116, 122, 127, 128, 132, 163, 170, 177, 179, 188, 193, 196, 205, 212, 212, 215, 218, 219, 231, 232, 239, 240, 243, 256, 269, 269, 278, 281, 284, 285, 295, 300, 307, 336, 341], "ζ = 1": [45, 50, 53, 60, 72, 74, 74, 78, 79, 84, 95, 104, 109, 114, 122, 122, 143, 156, 165, 174, 175, 175, 176, 186, 196, 207, 208, 209, 216, 217, 223, 225, 232, 237, 246, 259, 261, 267, 270, 271, 272, 280, 287, 305, 308, 314, 323, 326]}, "(0, 0, ζ)": {"ζ = 0": [0, 0, 0, 62, 75, 78, 78, 80, 91, 91, 94, 100, 103, 107, 116, 119, 143, 155, 164, 172, 172, 175, 182, 187, 187, 207, 209, 211, 217, 222, 223, 235, 237, 239, 243, 258, 260, 270, 270, 271, 277, 284, 297, 300, 315, 315, 328, 333], "ζ = 1/4*": [30, 31, 51, 62, 72, 74, 78, 82, 88, 88, 98, 98, 107, 109, 117, 118, 138, 147, 167, 169, 171, 176, 184, 186, 189, 202, 208, 213, 220, 225, 226, 230, 233, 242, 243, 257, 261, 265, 268, 276, 276, 282, 293, 294, 313, 318, 325, 331], "ζ = 1/2": [53, 53, 57, 57, 76, 76, 81, 81, 85, 85, 99, 99, 111, 111, 122, 122, 129, 129, 167, 167, 175, 175, 184, 184, 193, 193, 213, 213, 220, 220, 228, 228, 243, 243, 250, 250, 259, 259, 271, 271, 280, 280, 289, 289, 311, 311, 329, 329]}}, "density_of_states": {"bin_width_cm-1": 20, "percent_of_modes": [0, 1, 5, 10, 6, 9, 4, 2, 9, 6, 9, 8, 8, 9, 5, 4, 4, 0]}, "mean_frequency_cm-1": 184, "mean_frequency_by_element_cm-1": {"Fe": 134, "U": 90, "S": 232}, "debye_temperature_of_the_mean_frequency_K": 353, "widest_gap_cm-1": 0, "zero_point_energy_meV_per_atom": 34.2, "vibrational_free_energy_meV_per_atom": {"50 K": 34, "100 K": 30, "200 K": 12, "298 K": -17, "600 K": -147, "1000 K": -378}, "vibrational_entropy_J_per_K_mol_atoms": {"50 K": 3.6, "100 K": 10.8, "200 K": 23.4, "298 K": 32.3, "600 K": 49.0, "1000 K": 61.6}, "isochoric_heat_capacity_J_per_K_mol_atoms": {"50 K": 6.6, "100 K": 14.5, "200 K": 21.2, "298 K": 23.1, "600 K": 24.5, "1000 K": 24.8}, "isochoric_specific_heat_at_298_K_J_per_g_K": 0.267, "mean_on_site_force_constant_N_per_m": {"Fe": 67, "U": 147, "S": 108}, "rms_displacement_along_one_axis_at_298_K_Å": {"Fe": 0.104, "U": 0.081, "S": 0.088}, "rms_displacement_along_one_axis_at_0_K_Å": {"Fe": 0.05, "U": 0.031, "S": 0.051}, "rms_displacement_by_axis_at_298_K_Å": {"Fe": {"a": 0.104, "b": 0.1, "c": 0.108}, "U": {"a": 0.083, "b": 0.086, "c": 0.076}, "S": {"a": 0.085, "b": 0.092, "c": 0.088}}}, "structure": {"cell": {"a": 14.809, "b": 6.376, "c": 6.993, "beta": 97.69}, "sites": [["Fe", "4c", 0.25, 0.25, 0], ["U", "8f", 0.1062, 0.2202, 0.583], ["S", "4e", 0, 0.075, 0.25], ["S", "8f", 0.0918, 0.3796, 0.9307], ["S", "8f", 0.2193, 0.0758, 0.3112]], "relaxed_in": "r²SCAN", "starting_structure": "a calculated one from the Materials Project"}, "ground_state": {"method": "r²SCAN", "program": "dft", "energy_above_hull_meV_per_atom": 0, "magnetic_order": "antiferromagnetic"}, "notes_on_the_results": {"notes": ["The LO–TO splitting is from Born charges and ε∞ found by perturbation theory with PBEsol+U, on the crystal as relaxed in PBEsol+U, with a U of 3.5 eV on Fe and 4 eV on uranium, so the longitudinal modes and the highest frequency are less sure than the rest.", "The zone's boundary is listed only where a wave doubles the cell. The softest mode there has 74% of its kinetic energy on U, 15% on S and 11% on Fe, and moves the atoms mostly along b.", "The spectrum has no gap wider than 6 cm⁻¹.", "The forces are those of its calculated antiferromagnetic order at 0 K."]}, "run_times": {"this_property": ["r²SCAN single point, 118 runs (spin-polarised): from 5.2 min (16 atoms, 192 k-points) to 23 min (32 atoms, 96 k-points) on 16 vCPUs (AMD EPYC), summing to 30 h.", "PBEsol+U single point, 4 runs (16 atoms, spin-polarised): from 23 s (18 k-points, light settings) to 2.2 min (36 k-points) on 4 vCPUs (AMD EPYC), summing to 4.4 min.", "PBEsol+U single point (16 atoms, 120 k-points, spin-polarised): 88 s on 16 vCPUs (AMD EPYC).", "PBEsol+U search for the lowest filling of the orbitals, 2 runs (16 atoms, 9 k-points, spin-polarised, light settings): 22 to 73 s each on 4 vCPUs (AMD EPYC).", "PBEsol+U relaxation (16 atoms, 36 k-points, spin-polarised, 8 steps): 2.9 min on 16 vCPUs (AMD EPYC).", "PBEsol+U single point with band energies, 3 runs (16 atoms, 120 k-points, spin-polarised): from 54 s (bands at 132 k-points) to 62 s (bands at 51 k-points) on 16 vCPUs (AMD EPYC), summing to 2.9 min.", "PBEsol+U DFPT permittivity and Born charges with their ground state (16 atoms, 90 k-points, 672-point k-mesh for the field's response in a reduced basis, spin-polarised): 12 min on 32 vCPUs (Intel Xeon).", "phonopy, phonon spectrum and thermal properties from given force constants (16 atoms): 6 s on 4 vCPUs (AMD EPYC).", "phonopy, phonon density of states from given force constants (16 atoms): 4 s on 4 vCPUs (AMD EPYC).", "phonopy, phonon dispersion from given force constants (16 atoms): 2 s on 4 vCPUs (AMD EPYC).", "Together these used 492 vCPU-hours."]}}